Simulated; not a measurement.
{"material": "amorphous Mg₂Ta₂O₇ on monolayer WS₂", "family": "amorphous insulators on monolayer channels", "design": {"channel": "WS2", "host": "Ta", "guest": "Mg", "share": 0.5, "nitrogen": 0}, "what": "one periodic stack of amorphous Mg₂Ta₂O₇ and monolayer WS₂, with two interfaces", "formula": "Mg22Ta22W12H8O81S24", "method": "A stack is periodic, with one perfect trigonal prismatic sheet of 12 formula units between the two faces of a film of the insulator. The film was melted and quenched alone by the learned potential PET-MAD, with every mass set to 25 u, and four hydrogens on each face, which extra anions balance (two H₂O in an oxide). Restraints kept it within 21 Å, the anions apart, and each hydrogen on an anion near its face. That potential, with D3's dispersion, laid the sheet on the film and set the stack's height. Then r²SCAN+rVV10 relaxed its atoms for up to about eight steps at Γ, and r²SCAN at one other k-point lined up the sheet and the film's middle by the potentials at their atoms. The insulator's edges are medians over 6 cells of the glass alone, which PET-MAD quenched and r²SCAN relaxed. They are from PBE0 with 1/ε∞ of exact exchange, in one snapshot of PET-MAD's zero-point and 300 K vibrations. The sheet is cut from the 2H crystal, as r²SCAN+rVV10 relaxes that. Its edges are the free sheet's in HSE06, each moved as spin–orbit coupling moves r²SCAN's. The code is our DFT code, but for the crystal, the spin–orbit shifts and the glass's ε∞, which are VASP's.", "check_against_measurements": {"summary": "This method failed its check, against 20 barriers for holes by photoemission on MoS₂ and WS₂ of one or more layers. A change of insulator was 1.31 eV off (root mean square), where 0.5 was allowed and predicting no change gives 1.28. The values were 1.0 eV off, and the worst, one each of TiO₂ and ZnO, 2.5 eV. Three changes of channel on silica were 0.95 eV off, against 0.57. Six conduction edges by internal photoemission were from 0.4 eV too low to 1.4 eV too high. These figures are from before hydrogen was tethered to the anions in the melt. The channel's gap, which the barrier for electrons subtracts, is unchecked, as are the density, the permittivity and the bonds.", "properties": {}}, "caveats": ["The barriers rest on the dipoles of the film's faces, which the potential and the assumed amount of hydrogen set, and the standard errors leave that out. The potential feels no long-range field, and nothing keeps a film unpolarised. So a stack's barriers are for the film's middle, between faces whose own can differ by 2 eV. An insulator that is grown on a sheet may meet it quite differently, and its screening of the sheet's gap isn't included.", "A stack has a gap if r²SCAN gives it over 0.3 eV at its one k-point. The others are averaged in, and the mean is unsound if they are the majority.", "By our own rule, a cell is partly crystallised if its cations' strongest Bragg peak is over half a perfect crystal's. Glassy ones have 0.15 to 0.4 of it, and some lie between.", "The hybrid's gaps of these glasses can miss those of real films by about 2 eV either way. Silica's is 9.9 eV against a measured 8.9 (Afanas'ev and Stesmans, 2000).", "The quick quench leaves defects in some films, such as molecules of water, or silicon with under four anions."], "this_stack": {"electron_barrier_ev": 1.748, "hole_barrier_ev": 2.453, "r2scan_gap_at_one_k_point_ev": 2.453}, "mean_of_all_stacks": {"electron_barrier_ev": 1.782, "hole_barrier_ev": 2.42, "percent_with_a_gap": 100.0}, "partly_crystallised": false, "strongest_bragg_peak_of_the_cations": 0.285, "closest_pair_across_without_hydrogen": {"atoms": "S–O", "angstrom": 3.01}, "hydrogens_on_no_anion": 0, "oxygens_with_two_or_more_hydrogens": 1, "quench_ps": 14.1, "structure_from_learned_potential": {"lattice_angstrom": [[10.97, 0.0, 0.0], [-5.485, 9.5, 0.0], [0.0, 0.0, 24.978]], "sites_fractional": [["W", 0.1443, 0.6606, 0.0592], ["S", 0.8117, 0.3274, 0.9961], ["S", 0.8107, 0.3271, 0.1213], ["W", 0.3114, 0.9949, 0.0591], ["S", 0.9783, 0.6605, 0.9964], ["S", 0.9775, 0.6609, 0.1214], ["W", 0.1442, 0.1617, 0.0593], ["S", 0.8117, 0.8267, 0.9964], ["S", 0.8113, 0.8279, 0.1214], ["W", 0.3107, 0.4941, 0.0594], ["S", 0.9786, 0.1618, 0.9962], ["S", 0.977, 0.1608, 0.1215], ["W", 0.4783, 0.8273, 0.0594], ["S", 0.1438, 0.4934, 0.997], ["S", 0.1439, 0.4946, 0.1216], ["W", 0.4783, 0.3274, 0.0586], ["S", 0.1444, 0.9962, 0.9974], ["S", 0.1443, 0.9945, 0.1216], ["W", 0.6448, 0.6608, 0.0589], ["S", 0.3105, 0.3278, 0.9966], ["S", 0.3124, 0.3279, 0.1212], ["W", 0.8111, 0.9938, 0.0585], ["S", 0.4767, 0.6594, 0.9971], ["S", 0.478, 0.6606, 0.1218], ["W", 0.6445, 0.1604, 0.0584], ["S", 0.3113, 0.828, 0.9974], ["S", 0.311, 0.8278, 0.1216], ["W", 0.8106, 0.4934, 0.0587], ["S", 0.4767, 0.1598, 0.9959], ["S", 0.4784, 0.161, 0.1211], ["W", 0.9776, 0.8275, 0.059], ["S", 0.6445, 0.4947, 0.996], ["S", 0.6445, 0.4945, 0.1212], ["W", 0.9772, 0.3271, 0.0592], ["S", 0.6437, 0.9924, 0.996], ["S", 0.6454, 0.9949, 0.1212], ["Ta", 0.5965, 0.0796, 0.8278], ["Ta", 0.8093, 0.1817, 0.5837], ["O", 0.6411, 0.46, 0.7966], ["Mg", 0.6008, 0.6865, 0.4918], ["O", 0.141, 0.8489, 0.8998], ["O", 0.6286, 0.5364, 0.4644], ["O", 0.935, 0.5917, 0.4285], ["Ta", 0.448, 0.6409, 0.71], ["O", 0.8508, 0.0394, 0.7675], ["Mg", 0.075, 0.5802, 0.3732], ["O", 0.644, 0.007, 0.5526], ["Mg", 0.2027, 0.3774, 0.6578], ["Ta", 0.4645, 0.323, 0.8281], ["Mg", 0.6519, 0.841, 0.6011], ["O", 0.284, 0.6529, 0.8898], ["Mg", 0.2356, 0.7266, 0.6493], ["O", 0.5641, 0.9947, 0.4324], ["O", 0.4244, 0.926, 0.8339], ["O", 0.511, 0.7128, 0.7812], ["O", 0.3631, 0.8175, 0.7173], ["O", 0.2218, 0.7515, 0.4122], ["O", 0.6985, 0.8128, 0.3283], ["O", 0.8297, 0.0517, 0.4087], ["Mg", 0.0117, 0.6598, 0.558], ["Mg", 0.6512, 0.9272, 0.3754], ["O", 0.0841, 0.5585, 0.6947], ["O", 0.4464, 0.813, 0.3533], ["O", 0.7936, 0.7712, 0.8042], ["O", 0.7476, 0.0728, 0.862], ["O", 0.8732, 0.7664, 0.2513], ["O", 0.1698, 0.0107, 0.4093], ["Mg", 0.2642, 0.814, 0.7829], ["O", 0.8376, 0.824, 0.6113], ["O", 0.4232, 0.4466, 0.8595], ["O", 0.1524, 0.3477, 0.2254], ["Ta", 0.8833, 0.4764, 0.6825], ["O", 0.7173, 0.3399, 0.4153], ["O", 0.0626, 0.4323, 0.4316], ["Ta", 0.7087, 0.4212, 0.5856], ["Mg", 0.4645, 0.3402, 0.4908], ["O", 0.5559, 0.4255, 0.5629], ["O", 0.6776, 0.3862, 0.6675], ["O", 0.5182, 0.5266, 0.6973], ["O", 0.4373, 0.9047, 0.6169], ["Mg", 0.9525, 0.7918, 0.6667], ["Ta", 0.9345, 0.9136, 0.5476], ["O", 0.4173, 0.093, 0.3481], ["Mg", 0.4787, 0.3271, 0.6928], ["O", 0.5455, 0.7491, 0.4274], ["Ta", 0.8594, 0.7946, 0.3256], ["O", 0.6267, 0.0792, 0.7544], ["O", 0.8704, 0.3629, 0.7443], ["O", 0.1348, 0.2278, 0.3976], ["O", 0.1188, 0.0538, 0.5813], ["O", 0.9203, 0.0996, 0.5851], ["O", 0.3135, 0.1411, 0.8747], ["Ta", 0.9878, 0.0288, 0.4108], ["O", 0.0218, 0.7333, 0.3386], ["O", 0.3088, 0.6015, 0.4812], ["O", 0.2816, 0.3441, 0.4919], ["O", 0.9578, 0.9841, 0.8807], ["O", 0.7596, 0.8661, 0.5142], ["O", 0.8927, 0.6398, 0.726], ["O", 0.7235, 0.5855, 0.3474], ["O", 0.8916, 0.8205, 0.4102], ["O", 0.2805, 0.2438, 0.664], ["Ta", 0.744, 0.5216, 0.4136], ["Ta", 0.8196, 0.6204, 0.7972], ["O", 0.6216, 0.7631, 0.8871], ["O", 0.414, 0.0916, 0.6844], ["O", 0.3746, 0.262, 0.7647], ["Mg", 0.159, 0.1723, 0.7333], ["O", 0.4097, 0.5729, 0.2757], ["Ta", 0.3985, 0.798, 0.4394], ["Ta", 0.2424, 0.4219, 0.2924], ["Mg", 0.8386, 0.1723, 0.7157], ["O", 0.1165, 0.1338, 0.8093], ["Ta", 0.2187, 0.4078, 0.4324], ["O", 0.841, 0.4817, 0.529], ["Mg", 0.8879, 0.3937, 0.4675], ["O", 0.1851, 0.3898, 0.5801], ["O", 0.013, 0.0653, 0.4876], ["O", 0.8843, 0.5969, 0.622], ["O", 0.3271, 0.598, 0.6451], ["Ta", 0.1231, 0.9718, 0.856], ["Ta", 0.2222, 0.0445, 0.6416], ["O", 0.9114, 0.6042, 0.8543], ["O", 0.1247, 0.4818, 0.3199], ["O", 0.0012, 0.8035, 0.5158], ["O", 0.0744, 0.9922, 0.6935], ["Mg", 0.1055, 0.6582, 0.8771], ["Ta", 0.3001, 0.5787, 0.5599], ["Ta", 0.5079, 0.9864, 0.6824], ["O", 0.1818, 0.6509, 0.5729], ["Ta", 0.4768, 0.0437, 0.5439], ["O", 0.3569, 0.0798, 0.5821], ["Mg", 0.54, 0.1591, 0.4143], ["O", 0.3432, 0.4994, 0.3779], ["O", 0.987, 0.9892, 0.3311], ["Ta", 0.9412, 0.1146, 0.8317], ["Ta", 0.0843, 0.4465, 0.7623], ["Ta", 0.3056, 0.1662, 0.3657], ["O", 0.132, 0.8865, 0.7947], ["O", 0.051, 0.2779, 0.712], ["O", 0.0173, 0.313, 0.8236], ["O", 0.2712, 0.4938, 0.7461], ["O", 0.706, 0.0895, 0.6557], ["O", 0.5006, 0.6775, 0.5606], ["O", 0.2804, 0.2679, 0.3089], ["O", 0.6053, 0.8223, 0.6843], ["Mg", 0.1268, 0.2151, 0.5421], ["Mg", 0.5053, 0.6597, 0.3431], ["Mg", 0.743, 0.0307, 0.4805], ["O", 0.3724, 0.8699, 0.5057], ["O", 0.4926, 0.1681, 0.49], ["O", 0.4348, 0.295, 0.4116], ["Mg", 0.7018, 0.8471, 0.7578], ["O", 0.1448, 0.842, 0.6383], ["Mg", 0.4291, 0.6288, 0.8514], ["O", 0.575, 0.2297, 0.8512], ["O", 0.1361, 0.6119, 0.8012], ["O", 0.6418, 0.2252, 0.5788], ["O", 0.8929, 0.3551, 0.6268], ["Mg", 0.0694, 0.804, 0.4292], ["O", 0.8533, 0.2321, 0.5106], ["H", 0.1923, 0.308, 0.2015], ["H", 0.8399, 0.6885, 0.2271], ["H", 0.0908, 0.7832, 0.3112], ["H", 0.3951, 0.8437, 0.3313], ["H", 0.3299, 0.7119, 0.9203], ["H", 0.7005, 0.7759, 0.8647], ["H", 0.363, 0.1186, 0.9017], ["H", 0.6533, 0.8525, 0.9046]]}, "structure_after_r2scan": {"lattice_angstrom": [[10.97, 0.0, 0.0], [-5.485, 9.5, 0.0], [0.0, 0.0, 24.978]], "sites_fractional": [["W", 0.1223, 0.658, 0.0654], ["S", 0.7892, 0.325, 0.0019], ["S", 0.7878, 0.3244, 0.1278], ["W", 0.2886, 0.9917, 0.0651], ["S", 0.9559, 0.6582, 0.0023], ["S", 0.9551, 0.658, 0.1278], ["W", 0.1222, 0.159, 0.0653], ["S", 0.7896, 0.8246, 0.0021], ["S", 0.7888, 0.8251, 0.1278], ["W", 0.2884, 0.4913, 0.0655], ["S", 0.9558, 0.1589, 0.0021], ["S", 0.9541, 0.1573, 0.1278], ["W", 0.4556, 0.8246, 0.0656], ["S", 0.121, 0.4907, 0.0027], ["S", 0.1218, 0.4914, 0.1284], ["W", 0.4558, 0.3252, 0.0644], ["S", 0.1222, 0.9934, 0.0028], ["S", 0.1222, 0.9919, 0.1282], ["W", 0.6227, 0.6582, 0.065], ["S", 0.2882, 0.3253, 0.002], ["S", 0.2907, 0.3254, 0.1277], ["W", 0.7888, 0.9911, 0.0647], ["S", 0.4551, 0.6576, 0.0029], ["S", 0.456, 0.6579, 0.1283], ["W", 0.6222, 0.158, 0.0646], ["S", 0.2895, 0.825, 0.0029], ["S", 0.2888, 0.8252, 0.1282], ["W", 0.7885, 0.4912, 0.0649], ["S", 0.455, 0.1576, 0.0017], ["S", 0.456, 0.1588, 0.1274], ["W", 0.9557, 0.8254, 0.0651], ["S", 0.6228, 0.4921, 0.0016], ["S", 0.6219, 0.4912, 0.1277], ["W", 0.9549, 0.3247, 0.0654], ["S", 0.6213, 0.9902, 0.0019], ["S", 0.6228, 0.9921, 0.1277], ["Ta", 0.5975, 0.0779, 0.8263], ["Ta", 0.8177, 0.1858, 0.5815], ["O", 0.6488, 0.4644, 0.796], ["Mg", 0.609, 0.6896, 0.4892], ["O", 0.1423, 0.8539, 0.902], ["O", 0.636, 0.5383, 0.463], ["O", 0.9447, 0.5948, 0.4279], ["Ta", 0.4538, 0.6436, 0.7089], ["O", 0.8562, 0.0412, 0.7659], ["Mg", 0.0813, 0.5832, 0.3713], ["O", 0.6534, 0.0099, 0.5507], ["Mg", 0.2087, 0.3807, 0.6551], ["Ta", 0.4704, 0.3251, 0.8262], ["Mg", 0.6587, 0.846, 0.6005], ["O", 0.2826, 0.6464, 0.8908], ["Mg", 0.2426, 0.7301, 0.647], ["O", 0.5738, 0.997, 0.4305], ["O", 0.4243, 0.9255, 0.8321], ["O", 0.5146, 0.714, 0.7806], ["O", 0.3691, 0.818, 0.7151], ["O", 0.231, 0.7523, 0.4107], ["O", 0.7024, 0.8079, 0.3242], ["O", 0.8377, 0.054, 0.406], ["Mg", 0.0169, 0.6619, 0.5562], ["Mg", 0.6613, 0.926, 0.3728], ["O", 0.0906, 0.5617, 0.6929], ["O", 0.4564, 0.8207, 0.3496], ["O", 0.7975, 0.7712, 0.805], ["O", 0.7481, 0.0676, 0.8592], ["O", 0.8811, 0.7614, 0.2502], ["O", 0.179, 0.0154, 0.4076], ["Mg", 0.2673, 0.8158, 0.7798], ["O", 0.8439, 0.8283, 0.6087], ["O", 0.426, 0.4463, 0.8575], ["O", 0.1277, 0.3146, 0.2315], ["Ta", 0.8905, 0.481, 0.6805], ["O", 0.7282, 0.3414, 0.414], ["O", 0.0706, 0.4319, 0.4304], ["Ta", 0.7122, 0.4224, 0.584], ["Mg", 0.4718, 0.3397, 0.4876], ["O", 0.5578, 0.4228, 0.5611], ["O", 0.6828, 0.3873, 0.6651], ["O", 0.5255, 0.5306, 0.696], ["O", 0.4468, 0.9052, 0.6149], ["Mg", 0.9578, 0.795, 0.6647], ["Ta", 0.9412, 0.9178, 0.5449], ["O", 0.4229, 0.0887, 0.3463], ["Mg", 0.4856, 0.3308, 0.6913], ["O", 0.5521, 0.7496, 0.4242], ["Ta", 0.8662, 0.7941, 0.3239], ["O", 0.6293, 0.0802, 0.7528], ["O", 0.8767, 0.366, 0.7422], ["O", 0.1442, 0.2322, 0.3926], ["O", 0.1269, 0.0574, 0.5788], ["O", 0.928, 0.1028, 0.5824], ["O", 0.3164, 0.1406, 0.8718], ["Ta", 0.9975, 0.0342, 0.4074], ["O", 0.0357, 0.741, 0.3379], ["O", 0.3185, 0.6001, 0.4785], ["O", 0.2886, 0.3408, 0.4871], ["O", 0.963, 0.989, 0.8807], ["O", 0.7683, 0.8702, 0.5102], ["O", 0.8968, 0.6412, 0.7244], ["O", 0.7406, 0.5861, 0.346], ["O", 0.9009, 0.8242, 0.4074], ["O", 0.2878, 0.2472, 0.6617], ["Ta", 0.7529, 0.5224, 0.413], ["Ta", 0.8286, 0.6239, 0.7966], ["O", 0.6189, 0.7573, 0.8884], ["O", 0.42, 0.0919, 0.682], ["O", 0.3807, 0.2626, 0.7627], ["Mg", 0.1649, 0.1745, 0.7314], ["O", 0.3975, 0.5663, 0.2687], ["Ta", 0.4092, 0.8011, 0.4366], ["Ta", 0.2396, 0.4145, 0.2927], ["Mg", 0.8442, 0.174, 0.7144], ["O", 0.1173, 0.1298, 0.8068], ["Ta", 0.2289, 0.4122, 0.4296], ["O", 0.845, 0.4836, 0.5272], ["Mg", 0.8972, 0.3973, 0.4663], ["O", 0.1976, 0.3952, 0.5765], ["O", 0.0211, 0.0694, 0.4847], ["O", 0.8896, 0.5999, 0.6202], ["O", 0.3347, 0.6021, 0.6432], ["Ta", 0.1246, 0.9719, 0.8556], ["Ta", 0.2296, 0.0476, 0.6392], ["O", 0.9189, 0.6053, 0.8536], ["O", 0.1254, 0.4792, 0.3193], ["O", 0.0085, 0.8071, 0.5142], ["O", 0.0822, 0.9949, 0.6916], ["Mg", 0.1149, 0.667, 0.8761], ["Ta", 0.31, 0.5854, 0.5579], ["Ta", 0.5152, 0.9877, 0.6806], ["O", 0.187, 0.6523, 0.5706], ["Ta", 0.485, 0.0437, 0.5415], ["O", 0.3621, 0.075, 0.5799], ["Mg", 0.5506, 0.1614, 0.4117], ["O", 0.3495, 0.5009, 0.3728], ["O", 0.9929, 0.9912, 0.3287], ["Ta", 0.945, 0.1158, 0.8306], ["Ta", 0.0899, 0.4486, 0.7608], ["Ta", 0.3163, 0.1682, 0.3633], ["O", 0.1269, 0.8773, 0.7954], ["O", 0.0569, 0.2811, 0.7098], ["O", 0.0227, 0.3146, 0.8218], ["O", 0.2763, 0.4945, 0.7436], ["O", 0.7131, 0.0921, 0.6535], ["O", 0.5104, 0.6839, 0.5585], ["O", 0.293, 0.2675, 0.3054], ["O", 0.6112, 0.8263, 0.6839], ["Mg", 0.1363, 0.2185, 0.5388], ["Mg", 0.5022, 0.6634, 0.3335], ["Mg", 0.753, 0.0352, 0.4781], ["O", 0.3844, 0.867, 0.5046], ["O", 0.4966, 0.1654, 0.4872], ["O", 0.4499, 0.2989, 0.4079], ["Mg", 0.707, 0.8482, 0.7585], ["O", 0.1499, 0.8438, 0.6366], ["Mg", 0.4291, 0.6278, 0.8505], ["O", 0.579, 0.2296, 0.8496], ["O", 0.1452, 0.6146, 0.8], ["O", 0.6492, 0.2275, 0.5758], ["O", 0.8997, 0.3596, 0.6244], ["Mg", 0.0781, 0.8076, 0.4267], ["O", 0.8608, 0.2349, 0.5085], ["H", 0.1263, 0.2299, 0.2204], ["H", 0.9195, 0.7147, 0.2296], ["H", 0.1127, 0.8, 0.3144], ["H", 0.4115, 0.8635, 0.3302], ["H", 0.3188, 0.6746, 0.9266], ["H", 0.6974, 0.7667, 0.8665], ["H", 0.3665, 0.1149, 0.8973], ["H", 0.6496, 0.852, 0.9007]]}, "definitions": "The barrier for holes is the channel's valence edge less the insulator's, and that for electrons is the insulator's conduction edge less the channel's. By our own rule, the glass's valence edge passes over one filled level for every 20 anions, which in oxides usually puts it 0.2 to 0.7 eV under the highest, and with nitrogen can put it further. Its conduction edge passes over up to as many empty levels that are spread over fewer than ten atoms.", "run_times": ["r²SCAN and HSE06 on the channel in our DFT code, 2 runs (3 to 12 atoms): 22 to 28 s each on 16 vCPUs (AMD EPYC, Intel Xeon).", "melt, quench and vibrations of the glass with PET-MAD, 6 runs (110 atoms): 1,496 to 3,610 s each on 4 vCPUs (AMD EPYC).", "r²SCAN relaxation of the glass in our DFT code, 6 runs (110 atoms): 138 to 618 s each on 16 vCPUs (AMD EPYC, Intel Xeon).", "levels of the glass in our DFT code, once with HSE06 and twice with dielectric-dependent PBE0, 6 runs (110 atoms): 251 to 332 s each on 16 vCPUs (AMD EPYC).", "melt and quench of the film with PET-MAD, 16 runs (133 atoms): 2,240 to 2,686 s each on 4 vCPUs (AMD EPYC).", "relaxation of the sheet on the film with PET-MAD and D3, 16 runs (169 atoms): 433 to 660 s each on 4 vCPUs (AMD EPYC).", "r²SCAN+rVV10 relaxation of the stack in our DFT code, 16 runs (169 atoms): 65 to 116 s each on 16 vCPUs (AMD EPYC, Intel Xeon)."]}